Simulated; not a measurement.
{"formula": "ZrFe2", "space_group": "P6_3/mmc", "property": "electric field gradients and quadrupole couplings", "method": {"name": "r²SCAN", "program": "dft", "known_error": "In our tests on 74 crystals, none a known magnet or with a U, 83 quadrupole couplings lay typically 10% from the measured ones, but small ones can be far off, and in four salts with nearly degenerate d orbitals Fe's Mössbauer splittings were mostly 1.6 to 3 times too large."}, "notes": ["The gradients are for atoms at rest. Vzz is the tensor's principal value of largest size. A coupling is the size of eQVzz/h, for the isotope's tabulated quadrupole moment Q (Stone, IAEA, INDC(NDS)-0833, 2021). A site's number counts its element's sites in the structure's order.", "The gradients are those of the magnetic state, whose order, uneven filling of the orbitals or slight distortion can give a site a gradient or an asymmetry that the structure's symmetry forbids. Where it makes a site's atoms differ, the largest is given. An NQR line leaves out the hyperfine field of that order, which would split it.", "The remaining notes are on the crystal's structure and ground state.", "r²SCAN can give a metal moments that are too large, or that the real one lacks, and can choose the wrong order."], "caution": "Some of these results are doubtful; see the notes after them.", "structure": {"cell": {"a": 5.027, "c": 16.43}, "sites": [["Zr", "4e", 0, 0, 0.0946], ["Zr", "4f", "1/3", "2/3", 0.1563], ["Fe", "4f", "1/3", "2/3", 0.6237], ["Fe", "6g", 0.5, 0, 0], ["Fe", "6h", 0.8334, 0.6668, 0.25]], "relaxed_in": "r²SCAN", "starting_structure": "a calculated one from the Materials Project"}, "values": {"sites": {"Zr1": {"Vzz_1e21_V_per_m2": -0.59, "asymmetry": 0.0, "Vzz_axis": "along c (towards a neighbouring Zr)", "isotope": "91Zr", "quadrupole_coupling_size_MHz": 2.53, "highest_NQR_line_MHz": 0.758}, "Zr2": {"Vzz_1e21_V_per_m2": 0.27, "asymmetry": 0.0, "Vzz_axis": "along c (towards a neighbouring Zr)", "isotope": "91Zr", "quadrupole_coupling_size_MHz": 1.14, "highest_NQR_line_MHz": 0.341}, "Fe1": {"Vzz_1e21_V_per_m2": -5.74, "asymmetry": 0.0}, "Fe2": {"Vzz_1e21_V_per_m2": -5.5, "asymmetry": 0.04}, "Fe3": {"Vzz_1e21_V_per_m2": -4.56, "asymmetry": 0.4}}}, "ground_state": {"method": "r²SCAN", "program": "dft", "energy_above_hull_meV_per_atom": 0, "magnetic_order": "ferrimagnetic"}, "notes_on_the_results": {"notes": ["At Zr2, a coarser mesh of k-points changes the gradient by 5%.", "At Fe1, Fe2 and Fe3, a coarser mesh of k-points may change the gradient by up to a quarter, or by 0.04 × 10²¹ V/m² where it is small."]}, "run_times": {"this_property": ["r²SCAN single point with electric field gradients, 2 runs (24 atoms, spin-polarised): 43 s (300 k-points) and 1.7 min (676 k-points) on 16 vCPUs (AMD EPYC)."]}}